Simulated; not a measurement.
{"formula": "La3BeInS7", "space_group": "P6_3", "property": "elastic stiffness", "method": {"name": "r²SCAN, from the stresses under strains of about 1% with the atoms relaxed, at 0 K", "program": "dft", "known_error": "In our tests of r²SCAN on semiconductors and insulators without moments, the bulk modulus was typically 6% from the measured one (167 crystals), and the shear modulus 4%, mostly too high (57)."}, "notes": ["The constants are the independent ones, in Voigt's notation, with x along a and y in the plane of a and b.", "The first three moduli are a polycrystal's, as Hill's means of Reuss's and Voigt's bounds, and they give the sound speeds and the Debye temperature. The hydrostatic bulk modulus is a single crystal's, in the limit of zero pressure. The minimum conductivity is Cahill's estimate of what vibrations alone would carry in the same solid fully disordered, at high temperature, and isn't the crystal's.", "An elastically stable crystal can still have unstable vibrations.", "The remaining notes are on the crystal's structure and ground state.", "The gap in r²SCAN is typically 20 to 30% too narrow, by our tests."], "values": {"bulk_modulus_GPa": 54.2, "shear_modulus_GPa": 30.3, "young_modulus_GPa": 76.7, "poisson_ratio": 0.26, "elastically_stable": true, "elastic_constants_GPa": {"C11": 97.6, "C12": 33.0, "C13": 37.5, "C33": 78.3, "C44": 33.0}, "density_g_per_cm3": 4.54, "hydrostatic_bulk_modulus_GPa": 54.0, "bulk_modulus_bounds_GPa": [54.0, 54.4], "shear_modulus_bounds_GPa": [30.0, 30.7], "universal_anisotropy_index": 0.13, "bulk_over_shear_modulus": 1.79, "young_moduli_along_x_y_z_GPa": [76.8, 76.8, 56.8], "linear_compressibilities_along_x_y_z_per_TPa": [5.5, 5.5, 7.5], "longitudinal_sound_speed_km_per_s": 4.57, "transverse_sound_speed_km_per_s": 2.59, "mean_sound_speed_km_per_s": 2.88, "debye_temperature_K": 300, "minimum_lattice_thermal_conductivity_W_per_m_K": 0.66}, "structure": {"cell": {"a": 10.202, "c": 6.213}, "sites": [["La", "6c", 0.1416, 0.3947, 0], ["Be", "2b", "1/3", "2/3", 0.4124], ["In", "2a", 0, 0, 0.2943], ["S", "2b", "1/3", "2/3", 0.759], ["S", "6c", 0.0871, 0.2364, 0.5525], ["S", "6c", 0.1133, 0.5916, 0.282]], "relaxed_in": "r²SCAN", "starting_structure": "a calculated one from the Materials Project"}, "ground_state": {"method": "r²SCAN", "program": "dft", "energy_above_hull_meV_per_atom": 76, "magnetic_order": "none"}, "run_times": {"this_property": ["r²SCAN relaxation in a fixed cell for the elastic constants, 5 runs (24 atoms, 45 k-points): from 22 s (4 steps) to 64 s (5 steps) on 16 vCPUs (AMD EPYC), summing to 3.2 min."]}}